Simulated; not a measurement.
{"formula": "TlSr2PuBr8", "space_group": "P2/m", "property": "Bader charges", "method": {"name": "r²SCAN+U (U = 1 eV on Pu), with Bader's analysis of the density", "program": "our DFT code", "known_error": "In our tests on over 100 crystals, our DFT code's and VASP's mean charges of an element differed by 0.01 e in the median, and by about 0.3 e at most, in perchlorates, where our DFT code's match a calculation with all the electrons."}, "notes": ["Sites are numbered by element in the order of the structure's list, and are given only where an element's atoms differ by 0.05 e or more.", "A Bader charge is not an oxidation state: in a salt it's usually smaller, and in an alloy it also counts how the atoms share the space.", "Our own script averages the atoms' charges, and gives any maximum of the density on a bond between two like atoms of a non-metal or metalloid to those atoms.", "The values leave out spin–orbit coupling.", "The remaining notes are on the crystal's structure and ground state.", "r²SCAN+U can choose the wrong magnetic order, or give one to a crystal that really has none."], "caution": "The crystal's structure or ground state is in some doubt; see the notes after the results.", "structure": {"cell": {"a": 6.909, "b": 9.377, "c": 7.164, "beta": 89.93}, "sites": [["Tl", "1a", 0, 0, 0], ["Sr", "2l", 0.5, 0.2475, 0.5], ["Pu", "1b", 0, 0.5, 0], ["Br", "2m", 0.2612, 0, 0.3685], ["Br", "2n", 0.2526, 0.5, 0.3349], ["Br", "4o", 0.2439, 0.2819, 0.8479]], "relaxed_in": "r²SCAN+U (U = 1 eV on Pu)", "starting_structure": "a calculated one from the Alexandria database"}, "values": {"mean_charges_e": {"Tl": 0.71, "Sr": 1.61, "Pu": 1.97, "Br": -0.74}, "charges_of_unlike_sites_e": {"Br1": -0.77, "Br2": -0.76, "Br3": -0.71}, "mean_basin_volumes_Å3": {"Tl": 33.1, "Sr": 20.4, "Pu": 21.8, "Br": 44.0}}, "ground_state": {"method": "r²SCAN+U", "program": "our DFT code", "energy_above_hull_meV_per_atom": 50, "magnetic_order": "ferromagnetic", "kind_of_order_is_decided_in_this_method": false}, "notes_on_the_results": {"notes": ["The basins leave out 3% of the cell, where the density is under 0.001 electrons per bohr³.", "The remaining notes are on the crystal's structure and ground state.", "The ground state's moments on plutonium are the spins alone, without the orbital moments that spin–orbit coupling brings. The real moments on plutonium, and their order, may be quite different, or they may vanish.", "The magnetic order is undecided, since the lowest states are too close to rank with confidence.", "The gap depends on the order: in r²SCAN+U and on the same k-points, another state, with opposed spins and no net moment, has a gap that is 0.08 eV wider."]}, "run_times": {"this_property": ["Our DFT code, r²SCAN+U single point with Bader charges (12 atoms, 96 k-points, spin-polarised): 79 s on 16 vCPUs (Intel Xeon)."]}}